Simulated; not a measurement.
{"formula": "RbTmBr4", "space_group": "C2/c", "property": "Bader charges", "method": {"name": "r²SCAN+rVV10, with Bader's analysis of the density", "program": "our DFT code", "known_error": "In our tests on ten compounds of lanthanides with 4f in the core, our DFT code's charge on the lanthanide was 0.03 to 0.08 e higher than VASP's, and no other element's differed by more."}, "notes": ["A Bader charge is not an oxidation state: in a salt it's usually smaller, and in an alloy it also counts how the atoms share the space.", "Our own script averages the atoms' charges, and gives any maximum of the density on a bond between two like atoms of a non-metal or metalloid to those atoms.", "The remaining notes are on the crystal's structure and ground state.", "Tm is calculated as trivalent, with its 4f electrons held in the core, so their moment and levels are left out. Its PAW file is pslibrary's, regenerated with an added f projector that was set by agreement with VASP.", "Tm's empty 4f level may really lie below the conduction band, and narrow the gap.", "The gap in r²SCAN+rVV10 is usually too narrow, unless a real 4f level lies inside it."], "caution": "The crystal's structure or ground state is in some doubt; see the notes after the results.", "structure": {"cell": {"a": 10.546, "b": 15.049, "c": 7.077, "beta": 112.87}, "sites": [["Rb", "4e", 0, 0.2742, 0.25], ["Tm", "4e", 0, 0.9275, 0.25], ["Br", "8f", 0.1545, 0.0643, 0.1702], ["Br", "8f", 0.1764, 0.1935, 0.72]], "relaxed_in": "r²SCAN+rVV10", "starting_structure": "a calculated one from the Alexandria database"}, "values": {"mean_charges_e": {"Rb": 0.87, "Tm": 2.03, "Br": -0.73}, "mean_basin_volumes_Å3": {"Rb": 28.7, "Tm": 14.6, "Br": 40.8}}, "ground_state": {"method": "r²SCAN+rVV10", "program": "our DFT code", "energy_above_hull_meV_per_atom": 48, "magnetic_order_without_4f_moments": "none"}, "notes_on_the_results": {"notes": ["The basins leave out 20% of the cell, where the density is under 0.001 electrons per bohr³.", "The remaining notes are on the crystal's structure and ground state.", "The crystal's relaxation moved far from the starting structure."]}, "run_times": {"this_property": ["Our DFT code, r²SCAN+rVV10 single point with Bader charges (12 atoms, 80 k-points): 13 s on 16 vCPUs (Intel Xeon)."]}}